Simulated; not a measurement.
{"formula": "LiPO2F2", "space_group": "C2/c", "property": "Bader charges", "method": {"name": "r²SCAN, with Bader's analysis of the density", "program": "our DFT code", "known_error": "In our tests on over 100 crystals, our DFT code's and VASP's mean charges of an element differed by 0.01 e in the median, and by about 0.3 e at most, in perchlorates, where our DFT code's match a calculation with all the electrons."}, "notes": ["A Bader charge is not an oxidation state: in a salt it's usually smaller, and in an alloy it also counts how the atoms share the space.", "Our own script averages the atoms' charges, and gives any maximum of the density on a bond between two like atoms of a non-metal or metalloid to those atoms.", "The remaining notes are on the crystal's structure and ground state.", "The gap in r²SCAN is typically 20 to 30% too narrow, by our tests."], "values": {"mean_charges_e": {"Li": 0.91, "P": 3.92, "O": -1.59, "F": -0.83}, "mean_basin_volumes_Å3": {"Li": 3.1, "P": 2.9, "O": 20.0, "F": 17.4}}, "structure": {"cell": {"a": 9.255, "b": 19.455, "c": 8.141, "beta": 106.77}, "sites": [["Li", "8f", 0.068, 0.0625, 0.02], ["Li", "8f", 0.1849, 0.1876, -0.0111], ["P", "4e", 0, 0.1878, 0.25], ["P", "4e", 0, 0.6889, 0.25], ["P", "8f", 0.2431, 0.0632, 0.7524], ["O", "8f", 0.0609, 0.1499, 0.1264], ["O", "8f", 0.1272, 0.0265, 0.6161], ["O", "8f", 0.1229, 0.2733, 0.8747], ["O", "8f", 0.1956, 0.0999, 0.888], ["F", "8f", 0.0716, 0.3625, 0.6513], ["F", "8f", 0.121, 0.2392, 0.35], ["F", "8f", 0.1284, 0.4873, 0.163], ["F", "8f", 0.171, 0.3863, 0.332]], "relaxed_in": "r²SCAN", "starting_structure": "a calculated one from the Materials Cloud three-dimensional crystals database, as copied in the data set Massive Atomic Diversity"}, "ground_state": {"method": "r²SCAN", "program": "our DFT code", "energy_above_hull_meV_per_atom": 0, "magnetic_order": "none"}, "notes_on_the_results": {"notes": ["The basins leave out 8% of the cell, where the density is under 0.001 electrons per bohr³."]}, "run_times": {"this_property": ["Our DFT code, r²SCAN single point with Bader charges (48 atoms, 60 k-points): 33 s on 16 vCPUs (AMD EPYC)."]}}